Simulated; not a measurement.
{"formula": "Ba6OSe3S2", "space_group": "C2/m", "property": "large polarons", "method": {"name": "r²SCAN+rVV10, by Fröhlich's model and Feynman's solution of it, from the band masses, the Born charges and the vibrations at Γ, with the response to a field in r²SCAN", "program": "dft", "known_error": "In our tests on six simple semiconductors and halides, the electrons' coupling lay within 20% of the value that follows from measurements in five (listed by Devreese, arXiv:cond-mat/0004497) and was half of it in CuCl (whose measured phonon we took from memory), and holes, edges of d or f bands and compounds of Pb, Bi or Po weren't tested."}, "notes": ["Spin–orbit coupling is left out. Where an edge is made of the levels of Se, other than s levels, it can change that carrier's mass severalfold, and the other values change with the mass.", "Masses are in electron masses, at the polar phonons' energy from each band edge, and α is the Fröhlich coupling. The model leaves out short-range forces, which can trap a carrier whatever its α.", "Here k is in the reciprocal vectors of the cell that is given.", "The remaining notes are on the crystal's structure and ground state.", "The gap in r²SCAN+rVV10 is typically 20 to 30% too narrow, by our tests."], "caution": "Some of these results are doubtful; see the notes after them.", "values": {"electron_frohlich_coupling": null, "electron_polaron_binding_meV": null, "electron_polaron_mass_m_e": null, "hole_frohlich_coupling": null, "hole_polaron_binding_meV": null, "hole_polaron_mass_m_e": null, "mean_longitudinal_polar_phonon_meV": null}, "structure": {"cell": {"a": 19.565, "b": 4.5, "c": 9.032, "beta": 103.54}, "sites": [["Ba", "4i", 0.1526, 0, 0.0807], ["Ba", "4i", 0.1689, 0, 0.5812], ["Ba", "4i", 0.4999, 0, 0.7749], ["O", "2a", 0, 0, 0], ["Se", "2c", 0, 0, 0.5], ["Se", "4i", 0.3305, 0, 0.1628], ["S", "4i", 0.3362, 0, 0.6701]], "relaxed_in": "r²SCAN+rVV10", "starting_structure": "a calculated one from the Alexandria database"}, "ground_state": {"method": "r²SCAN+rVV10", "program": "dft", "energy_above_hull_meV_per_atom": 81, "magnetic_order": "none"}, "notes_on_the_results": {"notes": ["A vibration at Γ is imaginary, at 89i cm⁻¹, so the crystal would distort. That vibration's kinetic energy is 71% O and 28% Ba.", "ε∞ is 4.65. What follows is for the undistorted crystal, and leaves out any vibration that stays imaginary with the long wave's own field. By the others, 1/ε∞ − 1/ε₀, as a mean over directions, is 0.189. The longitudinal polar modes that screen most lie between 8 and 32 meV. One mean stands for them only roughly. Of all this, only ε∞ counts as a value.", "Electrons, at the zone-boundary point k = (1, 0, 0): the conductivity mass is 0.44, and α uses ⟨√m⟩² = 0.48. Summed over the polar modes, α is 3.41, and with a mean phonon of 22 meV the length √(ħ/2mω) is 19.2 Å. The polaron is bound by 77.0 meV, and its mass is 1.1. With the band's anisotropy, the coupling is taken to add to the polaron's mass as α = 3.83 would in a round band. By direction and band, the masses run from about 0.32 to 1.3 or more, so one mass stands for them only roughly. Another valley at a point near k = (0.5, 0.5, 0), 0.05 eV further from the gap, is left out. None of these numbers for the electrons counts as a value, since the crystal would distort.", "Holes, at Γ: the conductivity mass is 0.73, and α uses ⟨√m⟩² = 0.83, over 2 bands. Summed over the polar modes, α is 4.52, and with a mean phonon of 21 meV the length √(ħ/2mω) is 14.7 Å. The polaron is bound by 103 meV, and its mass is 2.8. With the band's anisotropy, the coupling is taken to add to the polaron's mass as α = 5.00 would in a round band. The bands' mixing, which is left out, would make the polaron heavier. By direction and band, the masses run from about 0.33 to 2.3 or more, so one mass stands for them only roughly. None of these numbers for the holes counts as a value, since the crystal would distort."]}, "run_times": {"this_property": ["r²SCAN+rVV10 finite-difference Γ-point phonons with their ground state (12 atoms, 36 k-points): 1.8 min on 16 vCPUs (Intel Xeon).", "r²SCAN DFPT permittivity and Born charges with their ground state (12 atoms, 36 k-points, further k-points of its own for the field's response): 28 s on 16 vCPUs (AMD EPYC).", "r²SCAN+rVV10 single point with band energies, 2 runs (12 atoms, 24 k-points, bands at 105 k-points): 15 to 28 s each on 16 vCPUs (Intel Xeon).", "r²SCAN+rVV10 single point with band energies, 2 runs (12 atoms, 24 k-points, bands at 22 k-points): 18 to 21 s each on 4 vCPUs (Intel Xeon).", "Together these used 50 vCPU-minutes."]}}